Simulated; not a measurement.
{"formula": "Cd2ZnS3", "space_group": "Imm2", "property": "point defect", "of": {"defect": "Er on Cd's site"}, "method": {"name": "r²SCAN supercell at one k-point, searched from several starting structures in PBEsol, corrected for its size, and set against HSE06's band edges, with the 4f electrons of Er held in the core, as many as Er³⁺ has", "program": "VASP 6.6.1, with our DFT code for the band edges and the permittivity, and pydefect 0.10.1 for the correction", "known_error": "This sort of defect wasn't checked systematically, but donors' levels deeper than 0.1 eV were 0.4 eV from measured ones on average, and anion vacancies' 0.6 eV; any level at which the 4f shell of Er gains or loses an electron is missing, and so is any charge that needs one; formation energies were 0.5 eV off for Schottky and Frenkel pairs, nearly all in halides, and a like calculation of neutral oxygen vacancies was 0.8 eV off."}, "notes": ["Charges from +1 to −1 were calculated, in a supercell of 48 atoms whose images lie 9.9 Å apart. There, at one mean-value k-point, away from Γ, VASP relaxed eleven defect structures with PBEsol, and then, with r²SCAN, the best at each charge that the defect held. A relaxation stops, often at its first step in the second functional, once it is predicted to gain under 4 meV more in the first or 8 meV in the second, and that gain is counted. One that runs out of steps may have up to 50 meV left. The size correction (after Kumagai and Oba) uses a static permittivity of 8.9 to 9.2 by axis.", "Only the nearest neighbours are listed, so longer bonds may be left out.", "The remaining notes are on the crystal's structure and ground state.", "The gap in r²SCAN is typically 20 to 30% too narrow, by our tests."], "caution": "Some of these results are doubtful; see the notes after them.", "structure": {"cell": {"a": 4.013, "b": 12.119, "c": 5.743}, "sites": [["Cd", "4d", 0, 0.3368, 0], ["Zn", "2a", 0, 0, 0.0013], ["S", "2b", 0, 0.5, 0.7219], ["S", "4d", 0, 0.1578, 0.7689]], "relaxed_in": "r²SCAN", "starting_structure": "a calculated one from the Alexandria database"}, "values": {"host_band_gap_eV": 2.37, "stable_charges": [1, 0], "transition_levels": [{"charges": "+1/0", "above_valence_band_eV": 2.34, "below_conduction_band_eV": 0.03, "kind": "shallow donor"}], "formation_energy_with_fermi_level_at_valence_band_top_eV": {"+1": -0.69, "0": 1.65}, "formation_energy_with_fermi_level_in_mid_gap_eV": 0.5, "growth_for_these_energies": {"favours_the_defect": "most", "chemical_potentials_from_elements_at_0_K_eV": {"Er": -3.64, "Cd": 0.0}, "in_equilibrium_with": ["the phases into which the crystal would decompose, in its place", "elemental Cd", "solid CdS from the Materials Project", "solid Er₂CdS₄ from the Materials Project"]}}, "ground_state": {"method": "r²SCAN", "program": "our DFT code", "energy_above_hull_meV_per_atom": 12, "magnetic_order": "none"}, "notes_on_the_results": {"notes": ["Aligned by the mean electrostatic potential, HSE06's valence-band top lies 0.40 eV below r²SCAN's, and its conduction-band bottom 0.20 eV above r²SCAN's, whose gap is 1.76 eV with the supercell's settings. Unless it is said below, a deep level stays put while those edges move, so its depth changes by that edge's shift.", "The level (+1/0) is shallow: no deeper state of its electron was found by a search that began in PBEsol, and a hydrogen-like model with a calculated band mass of 0.18 free-electron masses binds it by roughly 0.029 eV.", "At a charge of +1, it has 4 S at 2.58 Å, where Cd had 4 S at 2.54 Å.", "These energies put the crystal 12 meV per atom above its competing phases of other formulas, which is within the functional's error, so it is taken as level with them, which narrows the chemical potentials' range or fixes them.", "The 4f electrons of Er are held in the core, so any band edge, level or trapping that they would bring is left out. At a charge of −1 the extra electrons spread widely from each of the search's usual starting structures that settled in PBEsol, whose conduction band lies too low. So four distorted starting structures were relaxed again at a k-point where that band lies 0.57 eV higher. The lowest structure that kept those electrons localised was relaxed in r²SCAN at the usual k-point, and kept them there too.", "With the Fermi level at the valence-band top, the formation energy is 5.38 eV at a charge of −1. By these runs that charge is never stable, and in a larger cell the defect may not keep it.", "With the Fermi level less than 0.69 eV above the valence-band top its energy is below zero, so it would form until it had pushed the Fermi level back."]}, "run_times": {"this_property": ["Our DFT code, r²SCAN single point (6 atoms, 64 k-points): 4 s on 4 vCPUs (Intel Xeon 6975P-C).", "Our DFT code, HSE06 single point (6 atoms, 72 k-points): 13 s on 16 vCPUs (AMD EPYC).", "Our DFT code, r²SCAN single point with band energies (6 atoms, 135 k-points, bands at 4 k-points): 7 s on 4 vCPUs (Intel Xeon 6975P-C).", "Our DFT code, r²SCAN DFPT Γ-point phonons, permittivity and Born charges with their ground state (6 atoms, 120 k-points, 540-point k-mesh for the density and further k-points of its own for the field's response): 2.2 min on 4 vCPUs (Intel Xeon 6975P-C).", "pydefect, finite-size charge corrections, 11 runs: 1 to 3 s each on 4 vCPUs (AMD EPYC), summing to 21 s.", "Its runs, timed or not, include those on the perfect crystal, and any on an element, but not those behind its hull of competing phases."]}}